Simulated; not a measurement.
{"formula": "TaNbMoMn", "space_group": "F-43m", "property": "optical response and colour of a metal", "method": {"name": "r²SCAN", "program": "dft", "known_error": "In our tests on 21 metals, its reflectance near 633 nm missed the measured one by 4 percentage points in the median, but by 19 to 28 in copper, TiN and AuAl₂, and in an earlier test by 38 in VN."}, "notes": ["The spectrum is that of independent particles, without local fields or spin–orbit coupling. The free electrons' damping isn't calculated, but taken as 0.1 eV. The transitions between bands are smeared by 0.1 eV, and their lifetimes, which would smooth peaks and dips, are left out.", "A reflectance is a flat surface's at normal incidence, and the colour is that of its mirror reflection in daylight. They and ε are means over polarisations. The film is free-standing and has that mean ε, and the sunlight is AM1.5G. The sphere is far smaller than the wavelength, and a value for a range is a mean over photon energy. The dip is the lowest clear local minimum from 390 to 750 nm, and its place is only rough.", "These are the figures of the magnetic order that is given, and can change much with that order. The plasma energy and colour can be far off if the moments are false.", "The lowest plasmon is taken as the first energy at which ε₁ rises through zero with an ε₂ under 2, or under 5 if that zero is sharp. The strongest peak of energy loss can lie far higher. Over 8 eV ε₁ often grazes zero, so the plasmon can be many eV wide, and another zero could have counted. Its energy hasn't been tested against measurement.", "The remaining notes are on the crystal's structure and ground state.", "r²SCAN can give a metal moments that are too large, or that the real one lacks, and can choose the wrong order."], "structure": {"cell": {"a": 6.293}, "sites": [["Ta", "4a", 0, 0, 0], ["Nb", "4b", 0.5, 0.5, 0.5], ["Mo", "4c", 0.25, 0.25, 0.25], ["Mn", "4d", 0.75, 0.75, 0.75]], "relaxed_in": "r²SCAN", "starting_structure": "a calculated one from the Alexandria database"}, "values": {"unscreened_plasma_energy_of_free_electrons_eV": 5.68, "lowest_plasmon_eV": 11.04, "interband_onset_eV": null, "reflectance_percent": {"450 nm": 60, "550 nm": 56, "633 nm": 54, "650 nm": 54}, "permittivity_at_633_nm": {"ε1": 9.6, "ε2": 26}, "dip_in_reflectance": {"wavelength_nm": 650, "reflectance_percent": 54}, "interband_ε2": {"0.5 eV": 66, "0.75 eV": 51, "1 eV": 36, "1.25 eV": 29, "1.5 eV": 26, "2 eV": 26, "3 eV": 26, "5 eV": 15}, "colour_CIELAB": {"L*": 80, "a*": -1, "b*": -3, "C*": 4}, "sunlight_absorbed_by_an_opaque_piece_percent": 39, "daylight_through_a_10_nm_film_percent": 14, "absorption_of_a_small_sphere_in_water_um2_per_um3": {"400 to 700 nm": 8.3, "700 to 1350 nm": 4.6}, "mean_interband_ε2_from_800_to_2500_nm": 39}, "ground_state": {"method": "r²SCAN", "program": "dft", "energy_above_hull_meV_per_atom": 73, "magnetic_order": "ferromagnetic"}, "notes_on_the_results": {"notes": ["The mean ε₁ first rises through zero at 1.36 eV, but with an ε₂ of 26 that is too damped to count as a plasmon. The lowest zero that is sharp, or has little loss, is the plasmon at 11.04 eV.", "Up to 8 eV, the mean ε₂ of the transitions between bands has a local peak of 35 at 2.5 eV. It is already over 1 at 0.3 eV, the lowest energy that is looked at, so no onset is given. A clear window, in which it stays under 1 just above the plasmon, is looked for only where the plasmon lies under 5 eV.", "The absorption of a small sphere of it in water has no strong, clear peak between 0.5 and 5 eV, but rises to 36 μm² per μm³ by 5 eV. The sphere's plasmon needs ε₁ near −3.5 and a small ε₂."]}, "run_times": {"this_property": ["r²SCAN single point with independent-particle optics (4 atoms, 15×15×15 k-mesh, 68 bands, k·p interpolation between the k-points, spin-polarised): 49 s on 4 vCPUs (AMD EPYC)."]}}